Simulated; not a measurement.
{"formula": "NiCO3", "space_group": "R-3c", "property": "the elastic constants, and the bulk, shear and Young's moduli", "method": {"name": "small strains, starting from the crystal as relaxed in rev-vdW-DF2", "program": "VASP 6.6.1", "run_in": "rev-vdW-DF2", "as_run": ["VASP strained the relaxed crystal, in rev-vdW-DF2."], "by_quantity": ["bulk modulus: rev-vdW-DF2, Hill's mean"], "in_general": "The cell is strained slightly along each independent direction, its atoms are relaxed, and the elastic constants are read from the stresses, in the ground state's own method and magnetic order. The moduli are Hill's means for a dense polycrystal at 0 K. They say how a perfect crystal gives at first, and nothing of when it yields or breaks. Our DFT code, VASP or ABINIT gives the forces and stresses, and our own scripts fit the constants to them. Outside our DFT code they also relax the atoms, and they correct VASP's stress for its cutoff."}, "notes": ["VASP strained the relaxed crystal, in rev-vdW-DF2."], "structure": {"cell": {"a": 4.61, "c": 14.612}, "sites": [["Ni", "6b", 0, 0, 0], ["C", "6a", 0, 0, 0.25], ["O", "18e", 0.2808, 0, 0.25]], "relaxed_in": "rev-vdW-DF2", "starting_structure": "a measured one from the Crystallography Open Database"}, "values": {"bulk_modulus_in_GPa": 137, "shear_modulus_in_GPa": 73, "Young's_modulus_in_GPa": 186}, "notes_on_the_results": {"notes": ["Elastic constants in GPa (atoms relaxed under strains of about 1%, x along a and y in the plane of a and b): C₁₁ = 291, C₁₂ = 99.8, C₁₃ = 84.0, C₃₃ = 166, C₄₄ = 65.0, C₁₄ = 22.5.", "A polycrystal, by Hill's mean: bulk modulus 137 GPa, shear modulus 72.8 GPa, Young's modulus 186 GPa, Poisson's ratio 0.27."]}, "run_times": {"this_calculation": ["The learned potential PET-OMat, finite-difference Hessian to precondition DFT's relaxation, 5 runs (10 atoms): 9 to 11 s each on 4 vCPUs (AMD EPYC), summing to 51 s.", "VASP, rev-vdW-DF2 relaxation in a fixed cell for the elastic constants, 5 runs (10 atoms, 200 k-points, spin-polarised): from 1.7 min (2 steps) to 6.8 min (3 steps) on 16 vCPUs, summing to 23 min.", "Together these used 6.1 vCPU-hours."]}}